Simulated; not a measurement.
{"formula": "BaV2O6·H2O", "space_group": "P2_12_12_1", "property": "the gap, split-off energies, and Rashba and valley splittings of an insulator", "method": {"name": "a study of the band edges with spin–orbit coupling, starting from the crystal as relaxed in r²SCAN", "program": "dft", "settings": {"functional": "r2SCAN"}, "run_in": "r²SCAN with spin–orbit coupling", "as_run": ["The DFT code calculated the crystal again in r²SCAN with spin–orbit coupling, self-consistently and with no atom moved."], "in_general": "The DFT code finds the band edges self-consistently with spin–orbit coupling, on the ground state's structure. A Rashba or other linear coefficient is half the slope at which the spins' branches part, from where time reversal joins them. In r²SCAN, split-off energies lie typically 5% under the measurements in Carrier and Wei (arXiv:cond-mat/0403409). One giant Rashba splitting matches Sakano's photoemission (arXiv:1205.3005). The gaps are too narrow. The DFT code gives the levels and spins. Our own scripts take their differences and slopes, and take the crystal field out of a split-off energy by Hopfield's model."}, "notes": ["The DFT code calculated the crystal again in r²SCAN with spin–orbit coupling, self-consistently and with no atom moved."], "values": {"band_gap_with_spin–orbit_coupling_in_r²SCAN_in_eV": 3.53, "split-off_energy_of_the_valence_edge_in_r²SCAN_in_eV": null, "spin_splitting_at_the_valence_edge_in_r²SCAN_in_meV": 0, "linear_coefficient_of_the_valence_edge's_spin_splitting_in_r²SCAN_in_eV_Å": 0.01, "share_of_Rashba's_pattern_in_the_valence_edge's_spins_in_r²SCAN_in_%": 0, "share_of_the_valence_edge's_spins_on_one_axis_in_r²SCAN_in_%": null, "overall_share_of_the_valence_edge's_spins_on_one_axis_in_r²SCAN_in_%": null, "split-off_energy_of_the_conduction_edge_in_r²SCAN_in_eV": null, "spin_splitting_at_the_conduction_edge_in_r²SCAN_in_meV": 5, "linear_coefficient_of_the_conduction_edge's_spin_splitting_in_r²SCAN_in_eV_Å": null, "share_of_Rashba's_pattern_in_the_conduction_edge's_spins_in_r²SCAN_in_%": null, "share_of_the_conduction_edge's_spins_on_one_axis_in_r²SCAN_in_%": null, "overall_share_of_the_conduction_edge's_spins_on_one_axis_in_r²SCAN_in_%": null, "valley_splitting_of_the_valence_edge_in_r²SCAN_in_meV": 0}, "structure": {"cell": {"a": 7.39, "b": 8.996, "c": 9.797}, "sites": [["Ba", "4a", 0.237, 0.1051, 0.4737], ["V", "4a", 0.0308, 0.7708, 0.6769], ["V", "4a", 0.2215, 0.4971, 0.4918], ["O", "4a", 0.0075, 0.2373, 0.6607], ["O", "4a", 0.0558, 0.5956, 0.5911], ["O", "4a", 0.1023, 0.3818, 0.3954], ["O", "4a", 0.1051, 0.8598, 0.3353], ["O", "4a", 0.1419, 0.6041, 0.0848], ["O", "4a", 0.1573, 0.3734, 0.8896], ["O", "4a", 0.2139, 0.8733, 0.6705], ["H", "4a", 0.0156, 0.8719, 0.2628], ["H", "4a", 0.152, 0.7599, 0.3258]], "relaxed_in": "r²SCAN", "starting_structure": "one from the Crystallography Open Database (Avtamonova et al., Izvestiya Akademii Nauk SSSR, Neorganicheskie Materialy, 1988), to which we added H by geometry"}, "notes_on_the_results": {"notes": ["Band gap with the coupling: 3.53 eV, indirect, from Γ to a point near k = (0.42, 0.33, 0), against 3.53 eV without it. At the valence edge's k-point the direct gap is only 40 meV wider. Here k is in the reciprocal axes of the conventional cell.", "Without the coupling, neither edge is a threefold level that lies clear of the other bands, so no split-off energy is given.", "Spins at the valence edge: the band's two branches lie within 1 meV of each other. Near Γ they have no splitting that is linear in k, or one with a coefficient under 0.05 eV Å. The fit gives about 0.011, which is too small for this tool to resolve.", "Spins at the conduction edge: the band's two branches lie 5.2 meV apart. The edge lies 0.136 Å⁻¹ from the zone-boundary point k = (0.5, 0.5, 0), where time reversal makes them meet, and 1.5 meV lower than the band there. At that point the level is fourfold, or nearly, so no one linear coefficient describes it."]}, "run_times": {"this_calculation": ["r²SCAN+SOC single point with band energies (48 atoms, 3×3×3 k-mesh, with a search for the band edges over many further k-points): 6.6 min on 16 vCPUs (AMD EPYC)."]}}